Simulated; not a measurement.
{"formula": "SeCl4", "space_group": "C2/c", "property": "relaxed structure and ground state", "method": {"name": "rVV10", "program": "VASP 6.6.1", "in_general": "The crystal is relaxed with density functional theory in VASP, a plane-wave PAW code, using rVV10, a nonlocal van der Waals functional, with spin. DFT starts from a learned potential's guess (PET-MAD or PET-OMat) where that lies near the starting structure, and from the starting structure too where the guess goes far. A few collinear magnetic orders are tried wherever a moment survives, and the relaxation keeps the starting symmetry unless such an order lowers it. All this is at 0 K, for perfectly ordered crystals, without zero-point energy, spin–orbit coupling or a Hubbard U. VASP gives the energies, forces and stresses, and our own optimiser moves the atoms and the cell, with the stress corrected for the finite cutoff."}, "structure": {"cell": {"a": 16.26, "b": 9.959, "c": 14.615, "beta": 116.8}, "sites": [["Se", "8f", 0.0018, 0.2297, 0.3936], ["Se", "8f", 0.1435, 0.4741, 0.82], ["Cl", "8f", 0.0009, 0.4911, 0.876], ["Cl", "8f", 0.0003, 0.0048, 0.3754], ["Cl", "8f", 0.1121, 0.2448, 0.061], ["Cl", "8f", 0.1192, 0.2427, 0.5511], ["Cl", "8f", 0.129, 0.2474, 0.8091], ["Cl", "8f", 0.1309, 0.2473, 0.3152], ["Cl", "8f", 0.2439, 0.4914, 0.7539], ["Cl", "8f", 0.245, 0.4808, 0.9874]], "relaxed_in": "rVV10", "starting_structure": "a measured one from the Crystallography Open Database", "before_relaxation": {"space_group": "C2/c", "cell": {"a": 16.548, "b": 9.81, "c": 15.029, "beta": 116.95}, "sites": [["Se", "8f", 0.0031, 0.2327, 0.3896], ["Se", "8f", 0.1404, 0.4714, 0.8175], ["Cl", "8f", 0.0012, 0.486, 0.8734], ["Cl", "8f", 0.0019, 0.0126, 0.3757], ["Cl", "8f", 0.1036, 0.2456, 0.0665], ["Cl", "8f", 0.114, 0.2448, 0.5376], ["Cl", "8f", 0.1299, 0.2492, 0.8092], ["Cl", "8f", 0.1309, 0.2475, 0.3143], ["Cl", "8f", 0.2363, 0.4841, 0.7573], ["Cl", "8f", 0.239, 0.4748, 0.9737]]}}, "values": {"volume_Å3_per_atom": 26.41, "density_g_per_cm3": 2.78, "formation_energy_eV_per_atom": -0.537, "band_gap_eV": 2.63, "least_direct_gap_eV": 2.64, "magnetic_order": "none"}, "measured": ["Measured at an unlisted temperature: a = 16.548 Å, b = 9.810 Å, c = 15.029 Å and β = 116.95° (Zeitschrift für Naturforschung B 36, 1516, 1981; COD 7221331). The relaxed volume is 2.9% smaller. In the measured cell, the relaxed fractional coordinates put every atom within 0.20 Å of its measured place. One Se atom's 3 nearest Cl in the measured crystal lie at a mean of 2.16 Å, and in the relaxed one the same atoms lie at a mean of 2.24 Å. Either the calculation or the measurement may be at fault, since published coordinates are often much less sure than the cell."], "notes_on_the_results": {"notes": ["Relaxed SeCl₄: space group C2/c, 40 atoms in the primitive cell, 26.41 Å³ per atom, 2.78 g/cm³", "Neighbours: Se1 and Se2 have 6 Cl (3 at 2.24 to 2.27 and 3 at 2.77 to 2.84 Å) [SeCl₃ trigonal pyramid]. Cl1 has 3 Se (1 at 2.77 and 2 at 2.79 Å). Cl2, Cl3, Cl4, Cl5, Cl7 and Cl8 have 1 Se at 2.24 to 2.27 Å. Cl6 has 3 Se (1 at 2.78, 1 at 2.81 and 1 at 2.84 Å).", "The strongest bonds, judged by their lengths, form separate Se₄Cl₁₆ groups, and the shortest contact between those is Cl–Cl at 3.49 Å.", "Formation energy: −0.537 eV per atom, from trigonal Se (space group P3_121) and Cl₂ molecules.", "Magnetism: no moments survive from a start with parallel spins.", "Band gap (rVV10): 2.63 eV, indirect, from a point near k = (0.9, 0.04, −0.69) to a point near k = (0.11, 0.45, 0). The least direct gap is 2.64 eV, at a point near k = (0, 0.48, 0). Here k is in the reciprocal axes of the conventional cell."]}, "run_times": {"this_calculation": ["The learned potential PET-MAD, first guess at the structure, which DFT may not use (40 atoms): 12 s on 4 vCPUs (AMD EPYC).", "VASP, rVV10 single point (40 atoms, 9 k-points, spin-polarised, light settings): 3.0 min on 32 vCPUs (AMD EPYC).", "The learned potential PET-OMat, finite-difference Hessian to precondition DFT's relaxation, 3 runs (40 atoms): 12 to 14 s each on 4 vCPUs (AMD EPYC), summing to 39 s.", "VASP, rVV10 relaxation, 3 runs (40 atoms): from 6.3 min (9 k-points, 3 steps) to 19 min (9 k-points, 9 steps) on 32 vCPUs, summing to 35 min.", "VASP, rVV10 single point with band energies (40 atoms, 15 k-points, bands at 155 k-points): 20 min on 32 vCPUs (Intel Xeon).", "Together these used 31 vCPU-hours."]}}